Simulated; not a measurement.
{"series": "Ions by the loss of CO from MI(CO)4, in the gas", "what_changes": "the central atom, M", "about": "These values are gathered from the members' own records, and the series may have further members that aren't given here. A pair of members is compared in the methods that have both. The methods disagree on it if two put it in opposite orders, each by more than any stated margin, and it's otherwise too close to tell if one is within that margin. Signs are counted likewise. A percentage is null where the mean size is within the margin. Agreement between methods doesn't show that they're right.", "quantities": [{"quantity": "the threshold at 0 K of dissociative ionisation, in eV", "methods_and_checks": ["A threshold is the least energy that an electron has to bring for the parts at rest, with no barrier or resonance calculated, and a negative one means that the step gives out energy. Single points in PySCF, in a triple-zeta basis with diffuse functions (quadruple zeta for CCSD(T)), on ωB97X-D3(BJ) structures, with a shared spin–orbit shift and, unless the value is vertical, zero-point energy. A member may never have been made. Each ion has the lowest form that any start reached. Other isomers weren't searched for, and may lie lower. The check that follows covers only the members that are marked as within it. On 16 measured thresholds of dissociative ionisation (of halomethanes, three hydrides and three carbonyls), ωB97M-V is off by a mean of 0.25 eV (2.1%), which passes the limit of 3% that was set beforehand, as do its trends."], "members": [{"member": "e⁻ + MnI(CO)4 → MnI(CO)3⁺ + CO + 2 e⁻", "note": "ωB97M-V lies 0.62 eV outside the other functionals' range for this value, so the main value is unsure. In smaller compounds of transition metals where it did so, CCSD(T) usually lay towards the others.", "ωB97M-V": 7.77, "PBE0-D3(BJ)": 8.39, "r²SCAN-D4": 9.6, "B2GP-PLYP-D3(BJ)": 9.12}, {"member": "e⁻ + FeI(CO)4 → FeI(CO)3⁺ + CO + 2 e⁻", "note": "The methods disagree on the spin of FeI(CO)3⁺: the triplet is lower in r²SCAN-D4, by up to 0.08 eV. The relaxed FeI(CO)3⁺ is taken as the quintet in every method. ωB97M-V lies 0.50 eV outside the other functionals' range for this value, so the main value is unsure. In smaller compounds of transition metals where it did so, CCSD(T) usually lay towards the others.", "ωB97M-V": 8.48, "PBE0-D3(BJ)": 8.99, "r²SCAN-D4": 9.96, "B2GP-PLYP-D3(BJ)": 9.91}, {"member": "e⁻ + RuI(CO)4 → RuI(CO)3⁺ + CO + 2 e⁻", "ωB97M-V": 8.93, "PBE0-D3(BJ)": 9.11, "r²SCAN-D4": 9.14, "B2GP-PLYP-D3(BJ)": 9.1}], "agreement": {"margin": 0.05, "all methods": {"on_each_member's_sign": {"agree": 3, "disagree": 0}, "on_each_pair's_order": {"agree": 1, "disagree": 2}}, "PBE0-D3(BJ) against ωB97M-V": {"on_each_member's_sign": {"agree": 3, "disagree": 0}, "on_each_pair's_order": {"agree": 3, "disagree": 0}, "mean_difference": 0.437, "mean_absolute_difference_as_percent_of_the_mean_size": 5.2, "mean_absolute_difference_in_changes_between_members_as_percent_of_their_mean_size": 37.9}, "r²SCAN-D4 against ωB97M-V": {"on_each_member's_sign": {"agree": 3, "disagree": 0}, "on_each_pair's_order": {"agree": 1, "disagree": 2}, "mean_difference": 1.17, "mean_absolute_difference_as_percent_of_the_mean_size": 14.0, "mean_absolute_difference_in_changes_between_members_as_percent_of_their_mean_size": 139.7}, "B2GP-PLYP-D3(BJ) against ωB97M-V": {"on_each_member's_sign": {"agree": 3, "disagree": 0}, "on_each_pair's_order": {"agree": 1, "disagree": 1, "too_close_to_tell": 1}, "mean_difference": 0.983, "mean_absolute_difference_as_percent_of_the_mean_size": 11.7, "mean_absolute_difference_in_changes_between_members_as_percent_of_their_mean_size": 108.6}}}, {"quantity": "the threshold at 0 K of dissociative attachment, with the electron on what remains, in eV", "methods_and_checks": ["A threshold is the least energy that an electron has to bring for the parts at rest, with no barrier or resonance calculated, and a negative one means that the step gives out energy. Single points in PySCF, in a triple-zeta basis with diffuse functions (quadruple zeta for CCSD(T)), on ωB97X-D3(BJ) structures, with a shared spin–orbit shift and, unless the value is vertical, zero-point energy. A member may never have been made. Each ion has the lowest form that any start reached. Other isomers weren't searched for, and may lie lower. Thresholds of attachment aren't checked against measurements."], "members": [{"member": "e⁻ + MnI(CO)4 → MnI(CO)3⁻ + CO", "note": "The double hybrid lies 0.84 eV outside the other functionals' range for this value. Either side may be wrong, as where one determinant describes a species badly. In the reference determinant of B2GP-PLYP-D3(BJ), MnI(CO)3⁻ is a mixture of spins (⟨S²⟩ is 1.70, against 0.75 for a pure doublet), which makes B2GP-PLYP-D3(BJ) less sure.", "ωB97M-V": -1.01, "PBE0-D3(BJ)": -1.02, "r²SCAN-D4": -1.07, "B2GP-PLYP-D3(BJ)": -0.18}, {"member": "e⁻ + FeI(CO)4 → FeI(CO)3⁻ + CO", "note": "The methods disagree on the spin of FeI(CO)3⁻: the singlet is lower in B2GP-PLYP-D3(BJ), by up to 0.92 eV. The relaxed FeI(CO)3⁻ is taken as the triplet in every method. The double hybrid lies 0.88 eV outside the other functionals' range for this value. Either side may be wrong, as where one determinant describes a species badly. Its own record has more doubts.", "ωB97M-V": -1.64, "PBE0-D3(BJ)": -1.6, "r²SCAN-D4": -1.59, "B2GP-PLYP-D3(BJ)": -0.7}, {"member": "e⁻ + RuI(CO)4 → RuI(CO)3⁻ + CO", "ωB97M-V": -1.67, "PBE0-D3(BJ)": -1.58, "r²SCAN-D4": -1.63, "B2GP-PLYP-D3(BJ)": -1.97}], "agreement": {"margin": 0.05, "all methods": {"on_each_member's_sign": {"agree": 3, "disagree": 0}, "on_each_pair's_order": {"agree": 2, "disagree": 0, "too_close_to_tell": 1}}, "PBE0-D3(BJ) against ωB97M-V": {"on_each_member's_sign": {"agree": 3, "disagree": 0}, "on_each_pair's_order": {"agree": 2, "disagree": 0, "too_close_to_tell": 1}, "mean_difference": 0.04, "mean_absolute_difference_as_percent_of_the_mean_size": 3.2, "mean_absolute_difference_in_changes_between_members_as_percent_of_their_mean_size": 15.2}, "r²SCAN-D4 against ωB97M-V": {"on_each_member's_sign": {"agree": 3, "disagree": 0}, "on_each_pair's_order": {"agree": 2, "disagree": 0, "too_close_to_tell": 1}, "mean_difference": 0.01, "mean_absolute_difference_as_percent_of_the_mean_size": 3.5, "mean_absolute_difference_in_changes_between_members_as_percent_of_their_mean_size": 16.7}, "B2GP-PLYP-D3(BJ) against ωB97M-V": {"on_each_member's_sign": {"agree": 3, "disagree": 0}, "on_each_pair's_order": {"agree": 2, "disagree": 0, "too_close_to_tell": 1}, "mean_difference": 0.49, "mean_absolute_difference_as_percent_of_the_mean_size": 47.9, "mean_absolute_difference_in_changes_between_members_as_percent_of_their_mean_size": 187.9}}}]}